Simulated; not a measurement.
{"formula": "AuGaSb", "space_group": "P-1", "property": "orbital make-up of the electronic states", "method": {"name": "r²SCAN, with Löwdin's projections of the states", "program": "our DFT code", "known_error": "In our tests on 61 crystals, our DFT code and VASP agreed within 0.05 eV on a centre and 1 point on a share nine times in ten, but another choice of orbitals often changes a share by 10 to 60% of itself, and typically moves a centre by 0.1 eV, or by 0.3 for an early metal's d and 0.7 for a metal's p."}, "notes": ["Our DFT code projects the states on free atoms' orbitals, made orthogonal by Löwdin's method, and our own script averages over energy, so counts and shares are approximate.", "A shell's centre is the mean energy of the middle 80% of its filled states, over all its element's atoms, and its marks are the means around their 10% and 90% points. Its count includes its share of the bonds, so a formally empty shell has one too.", "Energies are from the Fermi level, and states are counted down to −12 eV, or −17 for Ga 4s, Ga 4p, Sb 5s and Sb 5p. A shell may have gaps between its marks, so its centre is a mean and needn't be a level. Weight in a distant band can pull a mark far out, and the centre too.", "Densities of states are of both spins, and are converged to about 5%, except beside narrow peaks and in dips. Those at the Fermi level are averaged over about 0.1 eV, so beside a steep edge they take in its tail.", "The rest of the states lies in shells that aren't named, such as most elements' outer s, or in no orbital, as between the atoms. Most metals' empty p shells aren't projected on, so their neighbours' counts and shares take in part of that weight.", "These states are calculated without spin–orbit coupling, which would split Au 5d and Sb 5p."], "caution": "The crystal's structure or ground state is in some doubt; see the notes after the results.", "values": {"filled_shells": {"Au 5d": {"electrons_per_atom": 9.5, "centre_eV": -5.27, "lower_mark_eV": -6.7, "upper_mark_eV": -3.9}, "Ga 4s": {"electrons_per_atom": 1.4, "centre_eV": -6.18, "lower_mark_eV": -9.2, "upper_mark_eV": -1.6}, "Ga 4p": {"electrons_per_atom": 2.0, "centre_eV": -3.94, "lower_mark_eV": null, "upper_mark_eV": -0.7}, "Sb 5s": {"electrons_per_atom": 1.8, "centre_eV": -9.18, "lower_mark_eV": -11.5, "upper_mark_eV": -3.3}, "Sb 5p": {"electrons_per_atom": 3.3, "centre_eV": -3.2, "lower_mark_eV": -7.3, "upper_mark_eV": -0.7}}, "states_at_the_fermi_level_per_eV_per_atom": 0.3, "mean_states_per_eV_per_atom_in_ranges_from_the_fermi_level": {"−1.5 to 0 eV": 0.4, "−0.3 to 0 eV": 0.32, "0 to 0.3 eV": 0.33, "0 to 1.5 eV": 0.37}, "shares_at_the_fermi_level_percent": {"Sb 5p": 40, "Ga 4p": 27, "Ga 4s": 11, "Au 5d": 9, "Sb 5s": 4, "the rest": 9}, "states_at_the_fermi_level_per_eV_per_atom_of_its_element": {"Au 5d": 0.08, "Ga 4s": 0.097, "Ga 4p": 0.25, "Sb 5s": 0.04, "Sb 5p": 0.37}}, "structure": {"cell": {"a": 4.056, "b": 5.251, "c": 6.584, "alpha": 85.39, "beta": 76.92, "gamma": 89.44}, "sites": [["Au", "2i", 0.171, 0.4777, 0.2879], ["Ga", "2i", 0.3867, 0.774, 0.5427], ["Sb", "2i", 0.2715, 0.2108, 0.9419]], "relaxed_in": "r²SCAN", "starting_structure": "a calculated one from the Alexandria database"}, "ground_state": {"method": "r²SCAN", "program": "our DFT code", "energy_above_hull_meV_per_atom": 121, "magnetic_order": "none"}, "notes_on_the_results": {"notes": ["Part of Ga 4p lies far down, among the s bands, which pull its lower mark down to −8.9 eV, so that isn't given as a value.", "Within 1.5 eV of the Fermi level the density of states, per eV and atom and averaged over about 0.1 eV, is highest (0.49) at −1.10 eV. Within 1.5 eV of the Fermi level it is lowest (0.30) at the Fermi level.", "The remaining notes are on the crystal's structure and ground state.", "Another structure of this formula, one built by analogy with a form of AuTlSb, in space group Pna2_1, lies 27 meV per atom below the crystal."]}, "run_times": {"this_property": ["Our DFT code, r²SCAN single point with density of states (6 atoms, 378 k-points, 2,431-point k-mesh for the density of states): 40 s on 16 vCPUs (Intel Xeon)."]}}